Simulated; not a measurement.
{"title": "The resistivity that dilute Ti adds to W", "method": "Plane-wave PAW DFT in our DFT code, at 570 eV with a Fermi–Dirac smearing of 0.1 eV. In a small cell of 64 sites, r²SCAN relaxed each defect from one or more shaken starts with no symmetry, and the lowest end was searched for lower electronic and magnetic states in each functional but LAK, which is run without spin, and only where r²SCAN finds no moment. A moment that gains under 0.01 eV is dropped. That form, and up to two within 0.2 eV of it, were then relaxed with their symmetry held in a large cell of 216 sites at the crystal's own lattice, which chose between them. The resistivity is that of a lone defect in the infinite metal, to all orders in the large cell's self-consistent potential (on 4×4×4 k-points), and is averaged over its equivalent sites and orientations. One at.% is one defect for each 100 of the crystal's atoms. PBEsol, RPBE and LAK take the same structure, scaled to their own volume of the crystal. It's the cold, dilute limit, with no phonons, clusters or Kondo effect, and with no spin–orbit coupling unless that is named.", "our tests": "In our r²SCAN tests on about ten symmetric defects in six good metals, a denser mesh or a smearing of 0.04 eV changed the resistivity by at most 2%, and a cell of half the size by at most 4% (or 5% for one very weak scatterer). On 28 impurities' places, about twice as many fresh starts of the same kinds found nothing lower by more than about 0.01 eV, but other kinds of start often did. The functionals' spread is no bound on the error. Where H, B, C, N, O, F, P, S, Cl or Ar stands for a host atom, it was also searched from farther off that site. That found a lower form or pair at about one site in five, as their records say. Other guests had that search only in a few roomy hosts. About 600 of the searched sites also had a wider search in VASP, which led to a still lower form or pair at about 4% of them, so some of the rest probably have one too.", "lab check": "This method passed its lab check on elemental metals. The main method differed from the measured residual resistivities of 67 solutes and vacancies, in 12 elemental metals, by 30% on average, where our limit for passing is 35%. The 6 vacancies were off by a factor of 1.6 on average (5 too high), and the 12 solutes in cobalt by a factor of 1.6 on average (11 too low). The worst was a magnetic solute, too low by a factor of 4.9 in r²SCAN, but within a quarter in three other functionals. The main method differed from 6 less certain values, among them Ru's only two, by a factor of 2.3 on average. We found no measurement for Rh, Ir or a compound.", "host": {"formula": "W", "structure": "bcc", "space group": "Im-3m (229)", "a, b and c in r²SCAN, Å": [3.169, 3.169, 3.169]}, "defects": [{"defect": "Ti on the W site", "the added resistivity in the dilute limit, in µΩ·cm per at.%, as a mean over directions": {"r²SCAN": 1.27, "PBEsol": 0.978, "RPBE": 1.15, "LAK": 2.04}, "the methods' range, as % of their mean": 78, "that resistivity from the small cell, in r²SCAN": {"relaxed": 1.26, "with the host's atoms left on their sites": 1.16, "relaxed, with spin–orbit coupling": 1.96}, "the relaxed defect, in r²SCAN": {"nearest atoms' distances from it, Å (and those of their sites in the perfect crystal)": ["8 W at 2.75 (2.74)", "6 W at 3.16 (3.17)"], "largest move of a host atom, Å": 0.01, "swelling of the crystal at a fixed number of sites, Å³, from the stress": -0.5, "Bader charge, e": 1.29}, "search": {"starts": 1}, "doubts": ["Some of these results are doubtful; see the notes after them."], "notes_on_the_results": {"doubts": ["Spin–orbit coupling, which these values lack, raises the small cell's by 56%."]}}], "series": ["The resistivity of Ti in place of an atom in conductors for wiring", "The resistivity of foreign atoms on the W site of W"], "structures, in r²SCAN": {"crystal": {"primitive vectors, Å": [[-1.5845, 1.5845, 1.5845], [1.5845, -1.5845, 1.5845], [1.5845, 1.5845, -1.5845]], "atoms, Å": ["W 0 0 0"], "supercell, in primitive vectors": [[6, 0, 0], [0, 6, 0], [0, 0, 6]]}, "Ti on the W site": {"place in the crystal, Å": [0.0, 0.0, 0.0], "nearest atoms, from there": ["Ti 0 0 0", "W 1.59 1.59 -1.59", "W -1.59 -1.59 1.59", "W 1.59 -1.59 1.59", "W -1.59 1.59 -1.59", "W -1.59 1.59 1.59", "W 1.59 1.59 1.59", "W 1.59 -1.59 -1.59", "W -1.59 -1.59 -1.59", "W 3.16 0 0", "W -3.16 0 0", "W 0 3.16 0", "W 0 0 3.16", "W 0 -3.16 0", "W 0 0 -3.16", "W 0 -3.17 3.17", "W 0 3.17 -3.17", "W -3.17 0 3.17", "W 3.17 3.17 0", "W 3.17 0 3.17", "W -3.17 3.17 0", "W 0 3.17 3.17", "W 0 -3.17 -3.17", "W 3.17 0 -3.17", "W 3.17 -3.17 0", "W -3.17 0 -3.17", "W -3.17 -3.17 0"]}}, "run_times": ["r²SCAN relaxation of the perfect crystal in our DFT code (1 atoms): 5 s on 8 vCPUs (AMD EPYC).", "r²SCAN relaxations from several starts, without symmetry, in our DFT code (64 atoms): 823 s on 16 vCPUs (AMD EPYC).", "r²SCAN search for lower electronic states in our DFT code (64 atoms): 603 s on 16 vCPUs (AMD EPYC).", "PBEsol stresses of the perfect crystal, for its volume, in our DFT code (1 atoms): 7 s on 8 vCPUs (AMD EPYC).", "PBEsol search for lower electronic states in our DFT code (64 atoms): 202 s on 16 vCPUs (AMD EPYC).", "RPBE stresses of the perfect crystal, for its volume, in our DFT code (1 atoms): 7 s on 8 vCPUs (AMD EPYC).", "RPBE search for lower electronic states in our DFT code (64 atoms): 118 s on 16 vCPUs (AMD EPYC).", "r²SCAN relaxation in our DFT code (216 atoms): 156 s on 16 vCPUs (AMD EPYC).", "r²SCAN residual resistivity in our DFT code, 3 runs (64 to 216 atoms): 50 to 413 s each on 16 vCPUs (AMD EPYC).", "PBEsol residual resistivity in our DFT code (216 atoms): 255 s on 16 vCPUs (AMD EPYC).", "RPBE residual resistivity in our DFT code (216 atoms): 308 s on 16 vCPUs (AMD EPYC).", "LAK stresses of the perfect crystal, for its volume, in our DFT code (1 atoms): 7 s on 8 vCPUs (AMD EPYC).", "LAK residual resistivity in our DFT code, in which at least one calculation stopped for want of memory: 156 s on 16 vCPUs (AMD EPYC).", "LAK residual resistivity in our DFT code (216 atoms): 31 s on one H200.", "r²SCAN+SOC residual resistivity in our DFT code (64 atoms): 236 s on 16 vCPUs (AMD EPYC).", "r²SCAN single point on the perfect supercell in our DFT code, 2 runs (64 to 216 atoms): 17 to 57 s each on 16 vCPUs (AMD EPYC).", "PBEsol single point on the perfect supercell in our DFT code (216 atoms): 54 s on 16 vCPUs (AMD EPYC).", "RPBE single point on the perfect supercell in our DFT code (216 atoms): 72 s on 16 vCPUs (AMD EPYC).", "r²SCAN stresses of the perfect crystal, for its volume, in our DFT code (1 atoms): 6 s on 8 vCPUs (AMD EPYC)."]}